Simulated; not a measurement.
{"material": "Si₀.₉₀₆₂₅Sn₀.₀₉₃₇₅/Si₀.₅₉₃₇₅Ge₀.₃₇₅Sn₀.₀₃₁₂₅ on Ge(001)", "family": "junctions of silicon, germanium and tin", "design": {"substrate": "Ge", "face": "001", "first": "Si0.90625Sn0.09375", "second": "Si0.59375Ge0.375Sn0.03125"}, "junction": "Si₀.₉₀₆₂₅Sn₀.₀₉₃₇₅/Si₀.₅₉₃₇₅Ge₀.₃₇₅Sn₀.₀₃₁₂₅ on Ge(001)", "substrate": "Ge", "face": "001", "method": "VASP 6.6.1, with our DFT code for larger cells. Each layer is strained to the substrate's lattice and relaxed in r²SCAN+rVV10. Its band edges are HSE06's, plus the shift that spin–orbit coupling gives the valence edge in r²SCAN. A superlattice of the two, relaxed in r²SCAN, lines them up. An alloy's conduction edge is the centre of its lowest unfolded valley. An alloy's valence edge comes from the centre of its cell's three top levels, split again by the standard three-band formula, with its parents' calculated splitting under this strain and the cell's own strength of spin–orbit coupling. For both layers, our DFT code then relaxed the small cell and several random ones of 256 atoms in r²SCAN+rVV10, under the same strain, and calculated their levels in HSE06. The random cells' mean edges take the place of the small cell's. They are lined up with that cell by the mean potential at their atoms. The two programs' energies are matched at the small cell's highest filled and lowest empty levels, and our DFT code's unfolded weights are scaled to match VASP's in the small cell. The superlattice, the spin–orbit shift and the structures that are shown are the small cell's. In each random cell, the top levels that the strain leaves within 0.1 eV of the highest are averaged and split again, and a valley's centre leaves out levels over 1 eV above its median.", "check_against_measurements": {"summary": "Against 19 measured junctions on (001), the barrier for holes missed by 0.10 eV on average, which passed narrowly. Most were measured by only one laboratory each, 17 have pure silicon as one side, and only three differ in tin, by up to 10%. The four barriers for electrons all join silicon to alloys with at most 35% germanium, so those in germanium-rich or tin alloys are unchecked, as are junctions of germanium with its tin alloys, the (110) face and the gaps.", "properties": {"barrier for holes": {"bar": "met", "least_change_taken_as_resolved": "0.2 eV"}, "barrier for electrons": {"bar": "missed, with only four measured junctions against the six needed, though those were 0.05 eV off on average", "least_change_taken_as_resolved": "0.2 eV"}}}, "limits": "The atoms are at rest and the interfaces abrupt. Each layer is taken as coherent and uniform, whether or not it could be grown so. This method's gaps are mostly too small, by up to about 0.3 eV in cubic III–V compounds, 0.5 in cubic II–VI ones and 0.9 in ZnO, so it can close a narrow gap that is really open. The random cells' standard errors are only from the scatter between them, and their edges aren't known to have converged with their size. A widely spread valley's centre is only a rough stand-in for a band edge, since real states lie below it. It depends a little on how the two programs' energies are matched, and on how far up its levels are counted. Alloys of very unlike anions can have partly localised states above their valence edge. The check against measurements was made without the larger cells, so it doesn't test that step.", "definition": "A barrier is the step in energy that a carrier meets in passing from the first layer into the second, as the mean of the superlattice's two interfaces. For electrons it is the second layer's conduction edge less the first's, and for holes the first layer's valence edge less the second's.", "barriers_eV": {"HSE06": {"electrons": 0.18, "holes": -0.146}, "HSE06 with spin–orbit coupling": {"electrons": 0.18, "holes": -0.149}}, "alignment_as_calculated": "of type II, with electrons in the first layer and holes in the second, whose edges lie 0.51 eV apart, though its smaller barrier is near enough to zero for the method's error to change the type", "first_layer": {"material": "Si0.90625Sn0.09375", "cell": "one special quasirandom structure of 32 atoms, and 4 random cells of 256 for its edges", "unstrained_a_by_Vegards_law_A": 5.535, "mean_strain_in_plane_percent": 2.08, "strain_along_growth_axis_percent": -1.71, "mean_tensile_stress_in_plane_GPa": 3.4, "mean_bond_lengths_A": {"Si–Si": 2.389, "Si–Sn": 2.546, "Sn–Sn": 2.707}, "band_gap_eV": {"HSE06": 0.678, "HSE06 with spin–orbit coupling": 0.662}, "standard_errors_of_the_random_cells_mean_eV": {"valence_edge": 0.007, "conduction_edge": 0.001, "gap": 0.007}, "HSE06_valleys_above_conduction_edge_eV": {"Δ": [0.33, 0.33, 0.0], "X": [0.44, 0.44, 0.16], "L": [0.89, 0.89, 0.89, 0.89], "Γ": [2.02]}, "splitting_of_top_two_valence_bands_from_its_parents_under_this_strain_eV": 0.226, "small_cells_own_highest_level_above_the_valence_edge_eV": 0.004, "structure_before_relaxing": {"cell_A": [[7.99, 0.0, 0.0], [0.0, 7.99, 0.0], [0.0, 0.0, 10.858]], "symbols": ["Si", "Si", "Si", "Si", "Si", "Si", "Si", "Si", "Si", "Si", "Si", "Si", "Si", "Si", "Si", "Si", "Si", "Si", "Si", "Si", "Si", "Si", "Sn", "Si", "Si", "Si", "Si", "Si", "Si", "Sn", "Si", "Sn"], "positions_A": [[0.0, 0.0, 0.679], [1.998, 0.0, 2.036], [1.998, 1.998, 3.393], [0.0, 1.998, 4.75], [0.0, 0.0, 6.108], [1.998, 0.0, 7.465], [1.998, 1.998, 8.822], [0.0, 1.998, 10.179], [0.0, 3.995, 0.679], [1.998, 3.995, 2.036], [1.998, 5.993, 3.393], [0.0, 5.993, 4.75], [0.0, 3.995, 6.108], [1.998, 3.995, 7.465], [1.998, 5.993, 8.822], [0.0, 5.993, 10.179], [3.995, 0.0, 0.679], [5.993, 0.0, 2.036], [5.993, 1.998, 3.393], [3.995, 1.998, 4.75], [3.995, 0.0, 6.108], [5.993, 0.0, 7.465], [5.993, 1.998, 8.822], [3.995, 1.998, 10.179], [3.995, 3.995, 0.679], [5.993, 3.995, 2.036], [5.993, 5.993, 3.393], [3.995, 5.993, 4.75], [3.995, 3.995, 6.108], [5.993, 3.995, 7.465], [5.993, 5.993, 8.822], [3.995, 5.993, 10.179]]}, "structure_after_relaxing": {"cell_A": [[7.99, 0.0, 0.0], [0.0, 7.99, 0.0], [0.0, 0.0, 10.881]], "symbols": ["Si", "Si", "Si", "Si", "Si", "Si", "Si", "Si", "Si", "Si", "Si", "Si", "Si", "Si", "Si", "Si", "Si", "Si", "Si", "Si", "Si", "Si", "Sn", "Si", "Si", "Si", "Si", "Si", "Si", "Sn", "Si", "Sn"], "positions_A": [[0.044, -0.006, 0.734], [1.983, -0.002, 2.097], [1.979, 1.977, 3.401], [0.02, 1.978, 4.728], [0.022, -0.001, 6.062], [1.977, 0.01, 7.453], [1.989, 1.993, 8.848], [0.131, 1.988, 10.323], [0.022, 4.013, 0.709], [1.982, 3.997, 2.095], [1.997, 6.01, 3.376], [0.038, 6.003, 4.704], [0.132, 3.986, 5.971], [1.972, 3.979, 7.447], [1.885, 5.992, 8.74], [0.032, 6.02, 10.222], [3.959, 0.096, 0.83], [6.01, 0.021, 2.073], [6.011, 1.998, 3.428], [3.973, 1.978, 4.735], [3.976, -0.025, 6.092], [6.016, -0.083, 7.354], [5.986, 1.889, 8.948], [3.852, 1.984, 10.332], [3.974, 3.904, 0.803], [6.008, 3.973, 2.068], [5.991, 5.989, 3.398], [3.955, 6.002, 4.709], [3.857, 4.005, 6.003], [6.008, 4.082, 7.36], [6.122, 6.118, 8.836], [3.981, 6.013, 10.218]]}}, "second_layer": {"material": "Si0.59375Ge0.375Sn0.03125", "cell": "one special quasirandom structure of 32 atoms, and 4 random cells of 256 for its edges", "unstrained_a_by_Vegards_law_A": 5.548, "mean_strain_in_plane_percent": 1.84, "strain_along_growth_axis_percent": -1.6, "mean_tensile_stress_in_plane_GPa": 3.1, "mean_bond_lengths_A": {"Ge–Ge": 2.459, "Ge–Sn": 2.579, "Si–Ge": 2.421, "Si–Si": 2.379, "Si–Sn": 2.544}, "band_gap_eV": {"HSE06": 0.712, "HSE06 with spin–orbit coupling": 0.693}, "standard_errors_of_the_random_cells_mean_eV": {"valence_edge": 0.003, "conduction_edge": 0.002, "gap": 0.004}, "HSE06_valleys_above_conduction_edge_eV": {"Δ": [0.3, 0.3, 0.0], "X": [0.41, 0.41, 0.18], "L": [0.55, 0.55, 0.55, 0.55], "Γ": [1.52]}, "splitting_of_top_two_valence_bands_from_its_parents_under_this_strain_eV": 0.201, "small_cells_own_highest_level_above_the_valence_edge_eV": -0.023, "structure_before_relaxing": {"cell_A": [[7.99, 0.0, 0.0], [0.0, 7.99, 0.0], [0.0, 0.0, 10.908]], "symbols": ["Si", "Si", "Ge", "Ge", "Ge", "Ge", "Sn", "Ge", "Si", "Si", "Ge", "Si", "Si", "Si", "Ge", "Si", "Ge", "Si", "Si", "Ge", "Ge", "Si", "Si", "Si", "Si", "Si", "Si", "Si", "Ge", "Ge", "Si", "Si"], "positions_A": [[0.0, 0.0, 0.682], [1.998, 0.0, 2.045], [1.998, 1.998, 3.409], [0.0, 1.998, 4.772], [0.0, 0.0, 6.136], [1.998, 0.0, 7.499], [1.998, 1.998, 8.862], [0.0, 1.998, 10.226], [0.0, 3.995, 0.682], [1.998, 3.995, 2.045], [1.998, 5.993, 3.409], [0.0, 5.993, 4.772], [0.0, 3.995, 6.136], [1.998, 3.995, 7.499], [1.998, 5.993, 8.862], [0.0, 5.993, 10.226], [3.995, 0.0, 0.682], [5.993, 0.0, 2.045], [5.993, 1.998, 3.409], [3.995, 1.998, 4.772], [3.995, 0.0, 6.136], [5.993, 0.0, 7.499], [5.993, 1.998, 8.862], [3.995, 1.998, 10.226], [3.995, 3.995, 0.682], [5.993, 3.995, 2.045], [5.993, 5.993, 3.409], [3.995, 5.993, 4.772], [3.995, 3.995, 6.136], [5.993, 3.995, 7.499], [5.993, 5.993, 8.862], [3.995, 5.993, 10.226]]}, "structure_after_relaxing": {"cell_A": [[7.99, 0.0, 0.0], [0.0, 7.99, 0.0], [0.0, 0.0, 10.918]], "symbols": ["Si", "Si", "Ge", "Ge", "Ge", "Ge", "Sn", "Ge", "Si", "Si", "Ge", "Si", "Si", "Si", "Ge", "Si", "Ge", "Si", "Si", "Ge", "Ge", "Si", "Si", "Si", "Si", "Si", "Si", "Si", "Ge", "Ge", "Si", "Si"], "positions_A": [[-0.024, -0.043, 0.728], [1.973, -0.012, 2.016], [1.989, 2.0, 3.349], [-0.03, 2.029, 4.766], [-0.058, -0.042, 6.121], [2.0, -0.099, 7.437], [2.012, 2.031, 8.878], [-0.116, 1.993, 10.348], [-0.031, 4.033, 0.724], [2.002, 4.006, 1.989], [1.993, 5.989, 3.397], [-0.048, 5.966, 4.743], [-0.008, 4.042, 6.117], [1.968, 4.101, 7.406], [1.989, 5.959, 8.911], [-0.033, 5.99, 10.277], [4.023, -0.019, 0.706], [6.02, -0.024, 2.09], [6.002, 2.009, 3.358], [4.025, 1.998, 4.737], [4.053, -0.047, 6.114], [5.989, -0.013, 7.57], [5.977, 1.98, 8.893], [4.113, 2.025, 10.32], [4.032, 4.011, 0.703], [5.993, 4.02, 2.063], [5.996, 5.982, 3.399], [4.041, 5.993, 4.715], [3.999, 4.044, 6.111], [6.019, 4.009, 7.543], [5.998, 6.01, 8.919], [4.026, 5.962, 10.248]]}}, "superlattice_before_relaxing": {"cell_A": [[7.99, 0.0, 0.0], [0.0, 7.99, 0.0], [0.0, 0.0, 32.699]], "symbols": ["Si", "Si", "Si", "Si", "Si", "Si", "Si", "Si", "Si", "Si", "Si", "Si", "Si", "Si", "Si", "Si", "Si", "Si", "Si", "Si", "Si", "Si", "Sn", "Si", "Si", "Si", "Si", "Si", "Si", "Sn", "Si", "Sn", "Si", "Si", "Si", "Si", "Si", "Si", "Si", "Si", "Si", "Si", "Si", "Si", "Si", "Si", "Si", "Si", "Si", "Si", "Ge", "Ge", "Ge", "Ge", "Sn", "Ge", "Si", "Si", "Ge", "Si", "Si", "Si", "Ge", "Si", "Ge", "Si", "Si", "Ge", "Ge", "Si", "Si", "Si", "Si", "Si", "Si", "Si", "Ge", "Ge", "Si", "Si", "Si", "Si", "Ge", "Ge", "Si", "Si", "Ge", "Si", "Ge", "Si", "Si", "Ge", "Si", "Si", "Si", "Si"], "positions_A": [[0.044, 7.984, 0.734], [1.983, 7.989, 2.097], [1.979, 1.977, 3.401], [0.02, 1.978, 4.728], [0.022, 7.989, 6.062], [1.977, 0.01, 7.453], [1.989, 1.993, 8.848], [0.131, 1.988, 10.323], [0.022, 4.013, 0.709], [1.982, 3.997, 2.095], [1.997, 6.01, 3.376], [0.038, 6.003, 4.704], [0.132, 3.986, 5.971], [1.972, 3.979, 7.447], [1.885, 5.992, 8.74], [0.032, 6.02, 10.222], [3.959, 0.096, 0.83], [6.01, 0.021, 2.073], [6.011, 1.998, 3.428], [3.973, 1.978, 4.735], [3.976, 7.965, 6.092], [6.016, 7.907, 7.354], [5.986, 1.889, 8.948], [3.852, 1.984, 10.332], [3.974, 3.904, 0.803], [6.008, 3.973, 2.068], [5.991, 5.989, 3.398], [3.955, 6.002, 4.709], [3.857, 4.005, 6.003], [6.008, 4.082, 7.36], [6.122, 6.118, 8.836], [3.981, 6.013, 10.218], [0.044, 7.984, 11.615], [1.983, 7.989, 12.978], [1.979, 1.977, 14.282], [0.02, 1.978, 15.609], [0.022, 4.013, 11.59], [1.982, 3.997, 12.976], [1.997, 6.01, 14.257], [0.038, 6.003, 15.585], [3.959, 0.096, 11.711], [6.01, 0.021, 12.954], [6.011, 1.998, 14.309], [3.973, 1.978, 15.616], [3.974, 3.904, 11.684], [6.008, 3.973, 12.949], [5.991, 5.989, 14.279], [3.955, 6.002, 15.59], [7.966, 7.947, 17.049], [1.973, 7.979, 18.337], [1.989, 2.0, 19.671], [7.96, 2.029, 21.087], [7.933, 7.948, 22.442], [2.0, 7.892, 23.758], [2.012, 2.031, 25.199], [7.875, 1.993, 26.67], [7.96, 4.033, 17.045], [2.002, 4.006, 18.311], [1.993, 5.989, 19.719], [7.943, 5.966, 21.064], [7.983, 4.042, 22.438], [1.968, 4.101, 23.727], [1.989, 5.959, 25.232], [7.957, 5.99, 26.598], [4.023, 7.971, 17.027], [6.02, 7.966, 18.412], [6.002, 2.009, 19.68], [4.025, 1.998, 21.058], [4.053, 7.943, 22.436], [5.989, 7.977, 23.891], [5.977, 1.98, 25.214], [4.113, 2.025, 26.641], [4.032, 4.011, 17.024], [5.993, 4.02, 18.384], [5.996, 5.982, 19.72], [4.041, 5.993, 21.037], [3.999, 4.044, 22.432], [6.019, 4.009, 23.864], [5.998, 6.01, 25.24], [4.026, 5.962, 26.569], [7.966, 7.947, 27.968], [1.973, 7.979, 29.256], [1.989, 2.0, 30.589], [7.96, 2.029, 32.006], [7.96, 4.033, 27.964], [2.002, 4.006, 29.229], [1.993, 5.989, 30.637], [7.943, 5.966, 31.983], [4.023, 7.971, 27.945], [6.02, 7.966, 29.33], [6.002, 2.009, 30.598], [4.025, 1.998, 31.977], [4.032, 4.011, 27.943], [5.993, 4.02, 29.302], [5.996, 5.982, 30.639], [4.041, 5.993, 31.955]]}, "superlattice_after_relaxing": {"cell_A": [[7.99, 0.0, 0.0], [0.0, 7.99, 0.0], [0.0, 0.0, 32.699]], "symbols": ["Si", "Si", "Si", "Si", "Si", "Si", "Si", "Si", "Si", "Si", "Si", "Si", "Si", "Si", "Si", "Si", "Si", "Si", "Si", "Si", "Si", "Si", "Sn", "Si", "Si", "Si", "Si", "Si", "Si", "Sn", "Si", "Sn", "Si", "Si", "Si", "Si", "Si", "Si", "Si", "Si", "Si", "Si", "Si", "Si", "Si", "Si", "Si", "Si", "Si", "Si", "Ge", "Ge", "Ge", "Ge", "Sn", "Ge", "Si", "Si", "Ge", "Si", "Si", "Si", "Ge", "Si", "Ge", "Si", "Si", "Ge", "Ge", "Si", "Si", "Si", "Si", "Si", "Si", "Si", "Ge", "Ge", "Si", "Si", "Si", "Si", "Ge", "Ge", "Si", "Si", "Ge", "Si", "Ge", "Si", "Si", "Ge", "Si", "Si", "Si", "Si"], "positions_A": [[-0.016, 7.965, 0.7], [2.004, 7.986, 1.974], [2.011, 1.962, 3.325], [0.029, 1.97, 4.657], [0.03, 7.996, 6.032], [1.976, 0.015, 7.442], [1.989, 1.991, 8.847], [0.139, 1.985, 10.331], [-0.009, 4.012, 0.727], [2.005, 3.99, 2.027], [2.001, 6.017, 3.308], [0.055, 6.005, 4.678], [0.142, 3.974, 5.934], [1.97, 3.972, 7.434], [1.884, 5.993, 8.727], [0.037, 6.026, 10.219], [4.014, -0.027, 0.692], [5.989, -0.016, 2.057], [5.983, 1.991, 3.384], [3.969, 1.97, 4.714], [3.971, 7.964, 6.079], [6.02, 7.911, 7.338], [5.985, 1.887, 8.953], [3.844, 1.981, 10.346], [4.007, 4.012, 0.711], [5.988, 4.0, 2.065], [5.99, 5.988, 3.412], [3.941, 6.004, 4.689], [3.851, 4.002, 5.984], [6.014, 4.077, 7.34], [6.124, 6.12, 8.827], [3.976, 6.019, 10.222], [0.057, 7.983, 11.639], [1.977, 7.988, 13.058], [1.965, 2.016, 14.34], [-0.007, 2.008, 15.681], [0.027, 4.019, 11.586], [1.972, 4.008, 12.998], [1.991, 5.984, 14.347], [-0.02, 5.991, 15.645], [3.942, 0.096, 11.743], [6.013, 0.027, 12.958], [6.026, 2.009, 14.31], [4.002, 2.032, 15.614], [3.968, 3.907, 11.696], [6.017, 3.976, 12.94], [5.996, 5.99, 14.265], [4.012, 5.968, 15.621], [7.977, 7.986, 16.984], [1.968, 7.982, 18.306], [1.987, 2.002, 19.653], [7.956, 2.032, 21.074], [7.926, 7.947, 22.437], [2.0, 7.89, 23.76], [2.012, 2.033, 25.214], [7.874, 1.991, 26.704], [7.978, 4.007, 16.991], [1.998, 4.011, 18.291], [1.99, 5.996, 19.699], [7.931, 5.968, 21.038], [7.978, 4.047, 22.429], [1.967, 4.103, 23.726], [1.987, 5.957, 25.246], [7.957, 5.989, 26.625], [4.007, 7.995, 16.974], [6.02, 7.995, 18.35], [6.0, 2.013, 19.655], [4.026, 2.0, 21.044], [4.058, 7.942, 22.429], [5.988, 7.977, 23.901], [5.977, 1.98, 25.234], [4.115, 2.025, 26.671], [4.006, 3.999, 16.972], [5.99, 3.998, 18.32], [5.997, 5.985, 19.654], [4.049, 5.997, 21.007], [4.002, 4.05, 22.422], [6.02, 4.009, 23.871], [5.999, 6.009, 25.258], [4.026, 5.959, 26.592], [7.966, 7.939, 28.011], [1.979, 7.973, 29.303], [1.994, 2.001, 30.636], [7.956, 2.003, 32.051], [7.956, 4.036, 28.005], [2.003, 4.005, 29.27], [2.0, 5.981, 30.693], [7.969, 5.98, 32.073], [4.024, 7.964, 27.979], [6.016, 7.952, 29.382], [5.999, 2.0, 30.64], [4.031, 1.997, 32.039], [4.037, 4.014, 27.982], [5.994, 4.027, 29.363], [5.995, 5.982, 30.736], [4.02, 5.984, 32.066]]}, "run_times": ["r²SCAN+rVV10 relaxation of the 32-atom cell in our DFT code, 2 runs (32 atoms): 14 to 17 s each on 16 vCPUs (Intel Xeon).", "HSE06 levels of the 32-atom cell in our DFT code, 2 runs (32 atoms): 15 to 24 s each on 16 vCPUs (AMD EPYC, Intel Xeon).", "r²SCAN+rVV10 relaxation of a random cell of 256 atoms in our DFT code, 8 runs (256 atoms): 90 to 206 s each on 32 vCPUs (AMD EPYC, Intel Xeon).", "HSE06 levels of a random cell of 256 atoms in our DFT code, 4 runs (256 atoms): 15 to 16 s each on one H200.", "HSE06 levels of a random cell of 256 atoms in our DFT code, 4 runs (256 atoms): 20 to 23 s each on one H100."]}